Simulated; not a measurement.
{"formula": "SnSe2", "space_group": "R-3m", "property": "spin–orbit splittings at the band edges", "method": {"name": "r²SCAN with spin–orbit coupling", "program": "dft", "known_error": "In our tests on 11 semiconductors with no atom heavier than tellurium, r²SCAN's split-off energies were typically 5% under the measured ones (in Carrier and Wei, arXiv:cond-mat/0403409), while its gaps are usually too narrow, and its spin splittings have had only one test against measurement (Sakano et al., arXiv:1205.3005)."}, "notes": ["The bands, and so the gap, were made self-consistent with spin–orbit coupling, with no atom moved.", "The crystal has an inversion, which with time reversal keeps every level twofold, so no band's spins are split.", "Coordinates of k are in the reciprocal axes of the conventional cell."], "caution": "The crystal's structure or ground state is in some doubt; see the notes after the results.", "structure": {"cell": {"a": 3.824, "c": 19.027}, "sites": [["Sn", "3a", 0, 0, 0], ["Se", "6c", 0, 0, 0.2506]], "relaxed_in": "r²SCAN+rVV10", "starting_structure": "a calculated one from the Alexandria database"}, "values": {"r²SCAN_gap_without_the_coupling_eV": 0.58, "r²SCAN_gap_with_the_coupling_eV": 0.59, "valence_top_at": "near k = (0.15, 0.15, 0)", "conduction_bottom_at": "zone-boundary point k = (0, 0.5, 1)", "valence_spin_splitting_meV": 0, "valence_spin_splitting_coefficient_α_eV_Å": 0, "conduction_spin_splitting_meV": 0, "conduction_spin_splitting_coefficient_α_eV_Å": 0}, "measured": ["Measured on SnSe2 (P-3m1): band gap 1.2 eV (300 K, optical absorption).", "Measured on SnSe2 (1T layered hexagonal (trigonal), P-3m1): band gap 1.0 eV (optical absorption).", "Measured on SnSe2 (P-3m1): band gap 1.03 eV (n-type)."], "ground_state": {"method": "r²SCAN+rVV10", "program": "dft", "energy_above_hull_meV_per_atom": 6, "magnetic_order": "none"}, "notes_on_the_results": {"notes": ["Without the coupling, neither edge is a threefold level that lies clear of the other bands, so no split-off energy is given.", "The remaining notes are on the crystal's structure and ground state.", "The crystal's relaxation began in space group C2/m with 3 atoms in the primitive cell, and ended within 0.03 Å of the higher symmetry of space group R-3m.", "The crystal lies 6 meV per atom above another structure of this formula, a measured one (COD 1548807) in space group P-3m1.", "At its size, the gap in r²SCAN+rVV10 is typically 20 to 40% too narrow, by our tests, and can be under half the real one."]}, "run_times": {"this_property": ["r²SCAN single point, 2 runs (3 atoms): 3 s (108 k-points) and 5 s (500 k-points) on 4 vCPUs (AMD EPYC).", "r²SCAN single point with band energies, 2 runs (3 atoms, 256 k-points): 4 s (bands at 61 k-points) and 9 s (bands at 393 k-points) on 4 vCPUs (AMD EPYC).", "r²SCAN+SOC single point with band energies (3 atoms, 192 k-points, with a search for the band edges): 69 s on 16 vCPUs (AMD EPYC).", "Together these used 20 vCPU-minutes."]}}